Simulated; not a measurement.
{"formula": "InIrSe3", "space_group": "R-3", "property": "spin–orbit splittings at the band edges", "method": {"name": "r²SCAN with spin–orbit coupling", "program": "dft", "known_error": "In our tests on 11 semiconductors with no atom heavier than tellurium, r²SCAN's split-off energies were typically 5% under the measured ones (in Carrier and Wei, arXiv:cond-mat/0403409), while its gaps are usually too narrow, and its spin splittings have had only one test against measurement (Sakano et al., arXiv:1205.3005)."}, "notes": ["The bands, and so the gap, were made self-consistent with spin–orbit coupling, with no atom moved.", "The crystal has an inversion, which with time reversal keeps every level twofold, so no band's spins are split.", "Coordinates of k are in the reciprocal axes of the conventional cell."], "structure": {"cell": {"a": 6.605, "c": 17.804}, "sites": [["In", "6c", 0, 0, 0.128], ["Ir", "6c", 0, 0, 0.3423], ["Se", "18f", 0.0219, 0.3922, 0.9212]], "relaxed_in": "r²SCAN", "starting_structure": "a calculated one from the Alexandria database"}, "values": {"r²SCAN_gap_without_the_coupling_eV": 0.73, "r²SCAN_gap_with_the_coupling_eV": 0.74, "valence_top_at": "near k = (0.38, 0.08, 1.17)", "conduction_bottom_at": "near k = (0.17, 0.26, 1.03)", "valence_spin_splitting_meV": 0, "valence_spin_splitting_coefficient_α_eV_Å": 0, "conduction_spin_splitting_meV": 0, "conduction_spin_splitting_coefficient_α_eV_Å": 0}, "ground_state": {"method": "r²SCAN", "program": "dft", "energy_above_hull_meV_per_atom": 56, "magnetic_order": "none"}, "notes_on_the_results": {"notes": ["Without the coupling, neither edge is a threefold level that lies clear of the other bands, so no split-off energy is given.", "The remaining notes are on the crystal's structure and ground state.", "At its size, the gap in r²SCAN is typically 20 to 40% too narrow, by our tests, and can be under half the real one."]}, "run_times": {"this_property": ["r²SCAN+SOC single point with band energies (10 atoms, 4×4×4 k-mesh, with a search for the band edges over many further k-points): 24 s on 16 vCPUs (Intel Xeon)."]}}